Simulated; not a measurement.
{"formula": "Y3ScGa12", "space_group": "P4/mmm", "property": "plasma frequency and Fermi velocity", "method": {"name": "r²SCAN", "program": "The DFT code and BoltzTraP2 26.3.1", "known_error": "In our tests on 28 metals, its plasma frequencies missed the measured ones by 13% in the median and were mostly too high, most of all in the magnets Fe and FeSn, at 1.7 and 2.6 times the measured."}, "notes": ["BoltzTraP2 interpolated the bands from 8192 irreducible k-points. The sums over the Fermi surface are at 300 K, without spin–orbit coupling. The plasma frequency is Drude's, unscreened. All electrons are taken to have one mean free path λ, which isn't calculated. Correlations that make electrons heavier are left out."], "values": {"plasma_frequency_eV": 6.45, "rms_fermi_velocity_1e5_m_per_s": 8.28, "resistivity_times_mean_free_path_1e-16_ohm_m2": 10.7, "lowest_plasma_frequency_eV": 6.38, "highest_plasma_frequency_eV": 6.48, "resistivity_times_mean_free_path_along_best_axis_1e-16_ohm_m2": 10.6, "resistivity_times_mean_free_path_along_worst_axis_1e-16_ohm_m2": 10.9}, "structure": {"cell": {"a": 4.204, "c": 16.824}, "sites": [["Y", "1a", 0, 0, 0], ["Y", "2g", 0, 0, 0.255], ["Sc", "1b", 0, 0, 0.5], ["Ga", "1c", 0.5, 0.5, 0], ["Ga", "1d", 0.5, 0.5, 0.5], ["Ga", "2h", 0.5, 0.5, 0.2513], ["Ga", "4i", 0, 0.5, 0.1272], ["Ga", "4i", 0, 0.5, 0.3822]], "relaxed_in": "r²SCAN", "starting_structure": "a calculated one from the Alexandria database"}, "ground_state": {"method": "r²SCAN", "program": "dft", "energy_above_hull_meV_per_atom": 44, "magnetic_order": "none"}, "notes_on_the_results": {"notes": ["The plasma frequency is 6.48 eV in the ab plane and 6.38 along c, with a root mean square of 6.45. On their own k-mesh, these sums have 0.43 states per eV and atom at the Fermi level.", "The resistivity times λ is 10.6 × 10⁻¹⁶ Ω m² in the ab plane and 10.9 along c, with a harmonic mean of 10.7."]}, "run_times": {"this_property": ["r²SCAN single point with band energies, 18 runs (16 atoms, 196 k-points): from 9 s (bands at 40 k-points) to 81 s (bands at 1,639 k-points) on 16 vCPUs, summing to 14 min.", "BoltzTraP2, band interpolation and Boltzmann transport, 6 runs (16 atoms): from 6 s (9 bands, 40 irreducible k-points) to 71 s (10 bands, 3,036 irreducible k-points) on 4 vCPUs (AMD EPYC), summing to 2.4 min.", "BoltzTraP2, band interpolation and Boltzmann transport (16 atoms, 10 bands, 8,192 irreducible k-points): 4.9 min on 32 vCPUs (Intel Xeon).", "Together these used 6.6 vCPU-hours."]}}